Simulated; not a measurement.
{"formula": "Rb5(HF2)F4·2H2O", "space_group": "Pccn", "property": "lattice thermal conductivity", "of": {"temperature_K": 600}, "method": {"name": "the phonons' Boltzmann equation with three-phonon, four-phonon and isotope scattering, and wave-like tunnelling between branches, on forces from r²SCAN", "program": "The DFT code, phono3py 4.13 and FourPhonon 1.3, with our own scripts for the force constants", "known_error": "In our tests near 300 K, some in PBEsol, crystals that were too anharmonic for this method or had imaginary modes came out at 0.3 to 4 times the measured value."}, "notes": ["The crystal is taken as perfectly ordered, and any mixing of its elements on one kind of site, as in a solid solution, would usually lower the conductivity, and greatly if their masses differ widely.", "An element's sites are numbered in the order in which the structure lists them.", "Wavevectors q are in the reciprocal axes of the conventional cell.", "The remaining notes are on the crystal's structure and ground state.", "The gap in r²SCAN is typically 20 to 30% too narrow, by our tests."], "caution": "Some of these results are doubtful; see the notes after them.", "values": {"conductivity_W_per_m_K": null}, "structure": {"cell": {"a": 11.864, "b": 13.443, "c": 7.05}, "sites": [["Rb", "4c", 0.25, 0.25, 0.1838], ["Rb", "8e", 0.0486, 0.6645, 0.1385], ["Rb", "8e", 0.1588, 0.5171, 0.6067], ["O", "8e", 0.0626, 0.0466, 0.7197], ["H", "4d", 0.25, 0.75, 0.3668], ["H", "8e", 0.0631, 0.0995, 0.8183], ["H", "8e", 0.1079, 0.0698, 0.6094], ["F", "8e", 0.0478, 0.1664, 0.002], ["F", "8e", 0.1757, 0.1021, 0.4307], ["F", "8e", 0.2348, 0.6666, 0.8655]], "relaxed_in": "r²SCAN", "starting_structure": "a calculated one from the Materials Project"}, "ground_state": {"method": "r²SCAN", "program": "dft", "energy_above_hull_meV_per_atom": 0, "magnetic_order": "none"}, "notes_on_the_results": {"notes": ["The conductivity isn't settled, since in displacements as large as thermal motion's at 600 K the cubic forces are 40.1% of the harmonic ones, and we trust force constants of the lattice at rest only up to 30%. The fitted force constants give no imaginary phonon.", "Its phonons' widths are on average 73.9% of their frequencies, counting none as over 100%, where we trust this perturbation theory only up to 8%. Without four-phonon scattering, whose calculated rates are unsure once they are so high, the mean width would be 16.8%. The solution itself came to 1.11 W/(m K), as a mean over directions. That and the figures below may be far off, and count as no values. In our tests, crystals that were too anharmonic mostly came out at 0.4 to 0.9 times their measured conductivities, but CuI at 4 times. The force constants were fitted to the forces in 36 randomly displaced supercells, with Born charges found by perturbation theory with r²SCAN.", "By direction, the solution came to 0.50 W/(m K) along a, 1.21 along b and 1.61 along c.", "The heat capacity is 2.19 MJ/(m³ K). In displacements as large as classical thermal motion's, the cubic forces are 40% of the harmonic ones. The strongest bonds set that figure, which says little of a loosely held atom. Over all the modes, most of which carry little heat, the phonons' widths are on average 73.9% of their frequencies, and would be 16.8% without four-phonon scattering. Four-phonon collisions make 70% of the scattering of those that carry the heat.", "Half of the heat is carried by phonons below 44 cm⁻¹, and nine tenths below 216, in a spectrum that reaches 3183 and whose widest gap runs from 1674 to 3104. Half is carried by free paths of over 0.09 nm, in modes that hold 2.6% of the heat capacity. Half is carried by phonons that are faster than 1.0 km/s, and half by those that live longer than 0.11 ps. These medians follow whichever modes still carry the heat, so more scattering can raise them. Those figures are of the mean over directions. In the worst one, half of the heat is carried by modes that hold 0.25% of the heat capacity, and the carriers' velocities have a median component that way of 1.0 km/s, and their lifetimes a median of 0.18 ps. In the best, those are 3.0%, 0.74 km/s and 0.09 ps.", "By frequency, in steps of 50 cm⁻¹ from zero, the shares of the heat are 53, 19, 5, 8, 6, 0 and 5%, with 3% above 350. By branch, counted from the lowest at each wavevector, the first 6 carry 11, 23, 4, 3, 4 and 1%, and the other 210 together 54%.", "These are the 8 modes with the largest shares of the heat on this mesh of 45 wavevectors, each with its number of equivalent wavevectors, its frequency, speed and lifetime, and their joint share: branch 2 at q = (0, 0, 1/5), ×2, 14 cm⁻¹, 1.4 km/s, 1.2 ps, 6.3%; branch 2 at q = (1/3, 0, 0), ×2, 15 cm⁻¹, 1.6 km/s, 0.89 ps, 6.2%; branch 2 at q = (1/3, 1/3, 0), ×4, 20 cm⁻¹, 1.4 km/s, 0.32 ps, 2.7%; branch 1 at q = (1/3, 1/3, 0), ×4, 19 cm⁻¹, 1.4 km/s, 0.26 ps, 2.5%; branch 5 at q = (0, 1/3, 0), ×2, 28 cm⁻¹, 2.7 km/s, 0.13 ps, 2.4%; branch 2 at q = (0, 1/3, 0), ×2, 11 cm⁻¹, 1.2 km/s, 0.57 ps, 2.1%; branch 4 at q = (1/3, 0, 0), ×2, 26 cm⁻¹, 1.2 km/s, 0.48 ps, 2.0%; branch 3 at q = (1/3, 1/3, 1/5), ×8, 26 cm⁻¹, 1.3 km/s, 0.15 ps, 2.0%. The modes nearest Γ also stand for the longer waves that the mesh misses, so their shares, and those of the lowest frequencies, depend on the mesh. The four-phonon rates are sampled at random, so the lifetime and share of a mode that is scattered mostly that way can be far off.", "It would be 7% higher without four-phonon scattering, the same with one isotope of each element, and the same by relaxation times, which treat every collision as resisting the flow. Tunnelling between modes gives 99% of it, or 1.1 W/(m K), which is left out of the shares of the heat above. In grains of 100 nm, whose walls scatter every phonon, it is 1.11 W/(m K), or 100% as much. That includes 1.1 W/(m K) of tunnelling, which was calculated again with the walls' scattering added to the modes' widths. Of the heat in those grains, tunnelling aside, half is carried below 44 cm⁻¹ and nine tenths below 217, and the lowest three branches carry 37%. With tunnelling, the conductivity within such a grain is 0.50 W/(m K) along a, 1.21 along b and 1.61 along c. Tunnelling isn't calculated again for the mean values without four-phonon scattering and with one isotope of each element, but is held at 1.1 W/(m K).", "By the fitted force constants, the lowest optical mode at Γ is 9 cm⁻¹, with 66% of its kinetic energy on Rb (38% on Rb2 and 28% on Rb3), 21% on F (13% on F3) and 12% on O; and the lowest mode of the waves that double the cell, at q = (0, 1/2, 0), is 14 cm⁻¹, moving the atoms mostly along a, with 71% of its kinetic energy on Rb (33% on Rb2 and 32% on Rb3) and 20% on F (10% on F3). Under 40 cm⁻¹ the fit can be off by tens of cm⁻¹, and can hide a weak instability. A mode can be low because its atoms are heavy, so these shares needn't show which atom is held most loosely.", "At 600 K its phonons are strongly damped. Heat then also shifts their frequencies, which is left out, and can change the value by a third or more. The widths and the four-phonon share may be too high, and the conductivity too low, since the crystal has stiff bonds, with phonons up to 3183 cm⁻¹, and where such bonds swing, as in a molecular ion, this method can overstate four-phonon scattering. Hydrogen's zero-point motion is large, and its effect on the force constants is left out. In our test, r²SCAN gave LiH 1.5 times its measured conductivity, and NaH 3 times a pressed pellet's.", "In its harmonic spectrum, by frozen waves, a mode at Γ or on the zone's boundary is too soft, beside the calculation's noise, to be sure of its frequency or that it's real."]}, "run_times": {"this_property": ["Drawing of randomly displaced supercells: 9 s on 4 vCPUs (AMD EPYC).", "r²SCAN single point, 40 runs: from 17 s (216 atoms, 1 k-point) to 2.2 min (360 atoms, 2 k-points) on 16 vCPUs (Intel Xeon), summing to 33 min.", "r²SCAN DFPT permittivity and Born charges with their ground state (72 atoms, 8 k-points, further k-points of its own for the field's response): 46 s on 16 vCPUs (Intel Xeon).", "phono3py and FourPhonon, phonon Boltzmann transport with three-phonon scattering and randomly sampled four-phonon processes, after a fit of force constants to given forces (72 atoms, 45 three-phonon q-points): 15 min on 16 vCPUs (AMD EPYC).", "Together these used 13 vCPU-hours."]}}